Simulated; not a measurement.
{"material": "amorphous Ge₄₀Sb₂₂Te₃₈", "family": "infrared chalcogenide glasses", "design": {"base": "Sb", "second": "Ge", "second_percent": 40, "third": "Te", "third_percent": 38, "fourth": null, "fourth_percent": 0}, "nominal_atomic_percent": {"Ge": 40.0, "Sb": 22.0, "Te": 38.0}, "method": "One cell of this glass, which learned potentials quenched from the melt and DFT then relaxed. One cell's values scatter about the glass's. The melts were cooled under a load, which was chosen to bring six trial glasses near their measured densities. So fast a quench leaves more disorder than a real glass has, and the composition may really crystallise or unmix. VASP then calculated the cells in r²SCAN+rVV10 at one k-point, without spin. A cell counts as relaxed if no force is over 0.15 eV/Å. A learned potential proposes how the ions follow a strain or a field, and directions in which it slides are pinned. That can leave one cell's modulus a fifth too high. The moduli are Voigt's averages, an upper bound. Neighbours are counted within 0.4 Å of the sum of their covalent radii but not across four-membered rings, and their means are over the atoms. The mean bond length averages each kind of bond's median. The formation energy is from the elements' crystals and molecules, whose runs had their own cutoff and k-meshes, with no correction. The electrons' responses are plain r²SCAN's. The spectrum is of independent electrons on a finer mesh, with the empty bands raised by HSE06's shift. Tauc's line is fitted where α is 100,000 to 400,000 per cm. The index is at 1550 nm, from that spectrum alone. The index leaves out the defects' absorption, below the Tauc gap or under 0.25 eV in r²SCAN. A nearly gapless cell's index can be a fifth from the others'.", "check_against_measurements": {"summary": "Against measurements on chalcogenide films and glasses, this method's mean error, and its root-mean-square error in a change, were: density 3% low and 4% (32 cases, and 1 with no value); Young's modulus 14% low and 20% (32 cases); index 7% high and 11% (18 cases); dielectric constant κ 4% high and 24% (8 cases, and 2 with no value); Tauc gap 22% low and 29% (27 cases). Over amorphous materials of all sorts, they were 1% high and 2% for 50 bond lengths, and 1% high and 13% for 53 coordination numbers. Between like materials the Tauc gap did no better than predicting no change. There were too few cases to judge dielectric constant κ. No formation energy or thermal conductivity was compared.", "properties": {"density": {"bar": "met", "least_change_taken_as_resolved": "10%"}, "Young's modulus": {"bar": "missed, with an error in a change of 20%, against a bar of 13% and 44% for predicting no change", "least_change_taken_as_resolved": "22%"}, "refractive index": {"bar": "missed, with an error in a change of 11%, against a bar of 3.5% and 22% for predicting no change", "least_change_taken_as_resolved": "13%"}, "mean bond length": {"bar": "missed, with an error in a change of 2.7% among films, against a bar of 2% and 22% for predicting no change", "least_change_taken_as_resolved": "4%"}, "mean coordination number": {"bar": "missed, with an error in a change of 13% (15% among films), against a bar of 10% and 69% for predicting no change", "least_change_taken_as_resolved": "17%"}}, "failed": {"Tauc gap, between like materials": "an error in a change of 29%, against a bar of 9% and 24% for predicting no change"}}, "atoms_in_the_cell": {"Ge": 40, "Sb": 22, "Te": 38}, "density_g_per_cm3": 5.684, "youngs_modulus_gpa": 34.629, "mean_coordination": 3.08, "mean_bond_length_angstrom": 2.708, "formation_energy_ev_per_atom": 0.083, "bulk_modulus_gpa": 23.662, "shear_modulus_gpa": 13.785, "failures": [], "structure_from_the_learned_potential": {"cubic_cell_side_angstrom": 14.467, "positions_angstrom": {"Ge": [[4.28, 10.747, 1.879], [14.308, 5.104, 10.358], [13.844, 9.188, 2.575], [11.542, 6.647, 14.227], [5.467, 3.381, 6.878], [7.013, 2.969, 12.505], [0.261, 11.474, 2.45], [3.785, 5.666, 14.171], [2.849, 10.081, 5.259], [9.559, 12.179, 11.417], [4.962, 11.628, 14.057], [10.922, 0.994, 9.989], [1.003, 10.654, 6.808], [13.223, 11.405, 6.018], [1.513, 1.766, 13.979], [3.744, 4.468, 10.42], [11.433, 9.272, 2.032], [11.88, 7.187, 7.565], [5.766, 5.126, 1.165], [12.996, 1.892, 6.267], [7.717, 4.509, 14.271], [9.929, 4.466, 9.741], [0.119, 2.748, 11.259], [7.983, 14.014, 10.613], [9.449, 11.397, 13.753], [7.988, 7.805, 8.672], [5.456, 6.607, 5.034], [13.69, 5.568, 4.03], [11.295, 5.104, 3.935], [4.692, 10.118, 6.922], [7.268, 1.594, 2.271], [7.957, 0.688, 12.886], [13.754, 13.067, 9.711], [2.965, 11.214, 10.523], [14.436, 4.09, 5.911], [14.452, 5.551, 1.633], [4.157, 0.784, 10.738], [2.811, 12.946, 14.063], [3.994, 14.398, 8.203], [7.577, 3.911, 10.268]], "Sb": [[6.74, 14.028, 0.563], [3.899, 8.976, 9.194], [6.386, 8.329, 12.412], [1.003, 8.812, 8.752], [2.532, 4.334, 5.162], [14.24, 8.0, 4.865], [11.361, 9.434, 5.972], [12.916, 12.937, 3.793], [11.976, 13.227, 7.477], [2.659, 7.485, 4.462], [14.298, 6.009, 7.805], [10.521, 7.112, 9.902], [5.632, 13.491, 4.472], [9.476, 13.255, 1.193], [3.556, 8.085, 1.728], [9.845, 11.242, 7.73], [10.412, 1.086, 13.959], [2.656, 12.083, 3.51], [5.277, 3.207, 2.991], [14.079, 2.265, 2.827], [10.014, 5.79, 6.212], [7.044, 4.364, 4.964]], "Te": [[0.495, 0.373, 4.847], [12.852, 6.954, 11.55], [5.862, 12.556, 7.235], [0.453, 11.734, 14.354], [3.195, 0.431, 1.286], [7.505, 9.875, 0.066], [10.384, 3.274, 7.43], [1.984, 6.258, 11.336], [3.764, 9.563, 12.82], [13.775, 0.519, 0.668], [1.88, 14.201, 11.914], [6.86, 8.637, 6.271], [11.596, 9.942, 13.96], [9.116, 6.266, 12.987], [10.289, 11.122, 3.42], [5.599, 12.899, 11.121], [11.102, 3.139, 11.64], [4.4, 3.136, 12.858], [0.415, 7.94, 0.554], [2.255, 4.282, 1.475], [6.226, 6.087, 9.786], [1.714, 12.888, 8.082], [6.313, 7.358, 2.46], [11.716, 13.67, 11.927], [13.49, 1.398, 9.206], [11.016, 10.384, 10.119], [8.127, 0.427, 4.484], [7.093, 9.863, 10.13], [3.771, 1.569, 5.965], [6.693, 1.967, 8.702], [0.376, 10.424, 10.951], [2.097, 2.655, 9.387], [3.824, 5.419, 7.473], [10.141, 6.956, 2.346], [6.429, 11.005, 3.369], [9.269, 3.165, 1.421], [11.445, 2.278, 3.908], [12.754, 4.231, 0.194]]}}, "structure_relaxed_by_dft": {"cubic_cell_side_angstrom": 14.499, "positions_angstrom": {"Ge": [[4.319, 10.839, 1.927], [14.25, 5.095, 10.447], [13.998, 9.205, 2.535], [11.613, 6.679, 14.077], [5.503, 3.381, 6.92], [7.105, 3.034, 12.494], [0.299, 11.528, 2.495], [3.862, 5.62, 14.138], [2.847, 10.154, 5.328], [9.597, 12.219, 11.393], [4.982, 11.695, 14.104], [10.881, 0.906, 10.004], [0.953, 10.703, 6.867], [13.18, 11.443, 6.105], [1.429, 1.822, 13.984], [3.71, 4.466, 10.503], [11.579, 9.28, 2.023], [12.013, 7.191, 7.628], [5.811, 5.092, 1.181], [12.983, 1.965, 6.295], [7.789, 4.537, 14.295], [9.994, 4.441, 9.686], [0.038, 2.728, 11.345], [7.953, 14.091, 10.654], [9.423, 11.405, 13.734], [7.993, 7.767, 8.635], [5.449, 6.62, 5.084], [13.899, 5.623, 4.025], [11.497, 5.27, 3.988], [4.65, 10.154, 7.03], [7.327, 1.615, 2.292], [7.951, 0.713, 12.931], [13.615, 13.102, 9.663], [2.963, 11.136, 10.664], [14.45, 4.093, 5.955], [0.01, 5.518, 1.557], [4.157, 0.794, 10.732], [2.798, 13.01, 14.038], [3.938, 14.452, 8.175], [7.62, 3.95, 10.23]], "Sb": [[6.702, 14.083, 0.578], [3.651, 8.873, 9.206], [6.357, 8.271, 12.425], [0.774, 8.911, 8.87], [2.476, 4.327, 5.128], [14.324, 8.08, 4.876], [11.459, 9.333, 5.95], [12.904, 12.916, 3.843], [11.774, 13.304, 7.472], [2.742, 7.565, 4.491], [14.424, 6.007, 7.867], [10.544, 7.13, 9.852], [5.748, 13.571, 4.396], [9.434, 13.236, 1.185], [3.649, 8.161, 1.729], [9.861, 11.121, 7.683], [10.423, 0.987, 14.016], [2.694, 12.159, 3.587], [5.327, 3.238, 3.051], [14.276, 2.223, 2.981], [10.11, 5.908, 6.183], [7.097, 4.404, 4.992]], "Te": [[0.459, 0.314, 4.989], [12.869, 7.103, 11.539], [5.815, 12.622, 7.213], [0.437, 11.873, 14.399], [3.174, 0.469, 1.223], [7.481, 9.856, 0.022], [10.29, 3.316, 7.302], [1.931, 6.158, 11.538], [3.79, 9.568, 12.916], [13.787, 0.533, 0.787], [1.866, 14.269, 11.913], [6.809, 8.722, 6.257], [11.59, 9.898, 13.953], [9.145, 6.315, 12.957], [10.394, 11.073, 3.444], [5.599, 12.904, 11.093], [10.952, 3.045, 11.698], [4.47, 3.079, 12.856], [0.461, 7.876, 0.493], [2.273, 4.235, 1.376], [6.187, 6.066, 9.717], [1.697, 12.898, 8.226], [6.344, 7.367, 2.448], [11.784, 13.667, 12.015], [13.455, 1.37, 9.207], [11.078, 10.368, 10.115], [8.271, 0.416, 4.483], [7.118, 9.808, 10.172], [3.808, 1.568, 5.952], [6.768, 1.925, 8.726], [0.384, 10.456, 11.198], [2.008, 2.69, 9.447], [3.764, 5.416, 7.392], [10.23, 6.995, 2.375], [6.529, 11.039, 3.373], [9.345, 3.158, 1.41], [11.549, 2.5, 3.883], [12.82, 4.251, 0.039]]}}, "run_times": ["melt and quench on a learned NEP in LAMMPS, and an anneal on PET-MAD-S 1.6, 6 runs (100 atoms): 887 to 1,475 s each on 4 vCPUs (AMD EPYC).", "r²SCAN+rVV10 relaxation in VASP, 6 runs (100 atoms): 627 to 2,782 s each on 16 vCPUs (AMD EPYC, Intel Xeon).", "r²SCAN response to a field in VASP, with no result, 3 runs: 86 to 112 s each on 16 vCPUs (AMD EPYC).", "r²SCAN+rVV10 elastic constants in VASP, 6 runs (100 atoms): 580 to 1,424 s each on 16 vCPUs (AMD EPYC, Intel Xeon).", "HSE06 levels in VASP, 4 runs (100 atoms): 153 to 344 s each on 16 vCPUs (AMD EPYC).", "r²SCAN optical spectrum in VASP, 4 runs (100 atoms): 309 to 766 s each on 16 vCPUs (AMD EPYC, Intel Xeon).", "r²SCAN response to a field in VASP (100 atoms): 2,854 s on 16 vCPUs (AMD EPYC).", "r²SCAN+rVV10 force constants in VASP (100 atoms): 809 s on 16 vCPUs (AMD EPYC)."]}